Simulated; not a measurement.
{"material": "amorphous Zr₃₇Y₃₃La₃₀ oxide", "family": "amorphous high-κ oxides", "design": {"base": "Zr", "second": "Y", "second_percent": 33, "third": "La", "third_percent": 30, "fourth": null, "fourth_percent": 0, "nitrogen": 0}, "nominal_atomic_percent": {"La": 11.17, "O": 62.76, "Y": 12.29, "Zr": 13.78}, "method": "One cell of this glass, which learned potentials quenched from the melt and DFT then relaxed. One cell's values scatter about the glass's. Springs kept the hot anions from pairing. So fast a quench leaves more disorder than a real glass has, and the composition may really crystallise or unmix. VASP then calculated the cells in r²SCAN+rVV10 at one k-point, without spin. A cell counts as relaxed if no force is over 0.15 eV/Å. A learned potential proposes how the ions follow a strain or a field, and directions in which it slides are pinned. That can leave one cell's modulus a fifth too high. The moduli are Voigt's averages, an upper bound. Neighbours are counted within 1.32 times the cation's usual distance to its three nearest anions, and their means are over the cations. The mean bond length averages each kind of bond's median. The formation energy is from the elements' crystals and molecules, whose runs had their own cutoff and k-meshes, with no correction. The electrons' responses are plain r²SCAN's. The spectrum is of independent electrons on a finer mesh, with the empty bands raised by HSE06's shift. Tauc's line is fitted where α is 30,000 to 200,000 per cm, and no gap is given where it ends well below the cells' lowest transitions. The index is at 633 nm, from ε∞ in a finite field, with that spectrum's dispersion.", "check_against_measurements": {"summary": "Against measurements on dense films and bulk glasses of oxides and oxynitrides, this method's mean error, and its root-mean-square error in a change, were: density 1% low and 5% (45 cases); Young's modulus 18% low and 21% (29 cases); index 1% high and 3% (34 cases); dielectric constant κ 3% low and 37% (76 cases); Tauc gap 13% low and 23% (31 cases, and 1 with no value). Over amorphous materials of all sorts, they were 1% high and 2% for 50 bond lengths, and 1% high and 13% for 53 coordination numbers. No formation energy or thermal conductivity was compared.", "properties": {"density": {"bar": "met", "least_change_taken_as_resolved": "12%"}, "Young's modulus": {"bar": "missed, with an error in a change of 21% (23% among films), against a bar of 11% and 64% for predicting no change", "least_change_taken_as_resolved": "26%"}, "refractive index": {"bar": "missed, with an error in a change of 4.1% among films, against a bar of 3.5% and 19% for predicting no change", "least_change_taken_as_resolved": "7%"}, "dielectric constant κ": {"bar": "missed, with an error in a change of 37% (45% among films), against a bar of 15% and 90% for predicting no change", "least_change_taken_as_resolved": "57%"}, "Tauc gap": {"bar": "missed, with an error in a change of 23%, against a bar of 9% and 39% for predicting no change", "least_change_taken_as_resolved": "26%"}, "mean bond length": {"bar": "missed, with an error in a change of 2.7% among films, against a bar of 2% and 22% for predicting no change", "least_change_taken_as_resolved": "4%"}, "mean coordination number": {"bar": "missed, with an error in a change of 13% (15% among films), against a bar of 10% and 69% for predicting no change", "least_change_taken_as_resolved": "17%"}}}, "known_limit": "In the comparison with measurements, five of nine films with much La or Zr had a calculated κ of 1.6 to 1.8 times the measured one, though two of LaLuO₃ had a third too little. So a rise in κ that comes from adding either may not be real.", "atoms_in_the_cell": {"La": 12, "O": 64, "Y": 12, "Zr": 14}, "density_g_per_cm3": 5.751, "youngs_modulus_gpa": 121.423, "mean_coordination": 6.474, "mean_bond_length_angstrom": 2.3, "formation_energy_ev_per_atom": -3.797, "static_dielectric_constant": 24.084, "refractive_index": 2.089, "tauc_gap_ev": 5.347, "bulk_modulus_gpa": 115.008, "shear_modulus_gpa": 45.853, "electronic_dielectric_constant": 4.233, "hse06_gap_between_levels_at_gamma_ev": 5.362, "failures": [], "structure_from_the_learned_potential": {"cubic_cell_side_angstrom": 11.342, "positions_angstrom": {"La": [[2.47, 5.517, 5.146], [2.484, 10.9, 8.329], [0.1, 8.051, 2.516], [5.425, 4.366, 3.05], [2.485, 10.672, 0.92], [2.434, 10.06, 4.764], [2.793, 4.382, 8.81], [6.16, 0.089, 2.5], [6.378, 5.668, 10.613], [8.371, 8.124, 8.338], [10.573, 5.613, 10.837], [9.893, 5.78, 5.697]], "O": [[1.612, 5.603, 10.457], [10.161, 9.837, 0.942], [10.382, 7.252, 7.474], [9.88, 5.774, 3.362], [9.804, 1.516, 9.02], [8.201, 6.588, 0.818], [8.466, 3.898, 6.377], [7.269, 2.187, 9.086], [4.638, 9.687, 1.274], [2.241, 6.654, 7.695], [6.002, 7.106, 2.686], [6.806, 1.272, 6.304], [0.136, 4.1, 4.858], [3.648, 6.984, 0.596], [0.635, 10.107, 6.676], [6.938, 8.088, 10.315], [1.213, 0.57, 2.377], [1.697, 3.527, 2.575], [9.484, 10.192, 9.266], [2.229, 9.037, 2.66], [1.771, 1.261, 5.023], [8.641, 8.42, 2.554], [0.965, 11.297, 10.456], [7.52, 5.674, 8.432], [3.791, 3.196, 4.368], [9.793, 7.887, 10.452], [4.651, 6.197, 6.193], [6.095, 8.337, 7.156], [1.017, 8.856, 9.012], [2.046, 3.887, 6.743], [4.426, 6.237, 9.183], [3.427, 5.923, 3.034], [6.772, 1.874, 0.742], [10.951, 4.012, 9.178], [6.301, 2.204, 3.896], [9.626, 2.634, 2.961], [6.563, 10.953, 8.849], [4.68, 4.227, 0.822], [4.42, 0.417, 7.007], [3.875, 9.032, 9.323], [10.694, 9.89, 3.822], [10.222, 1.599, 5.968], [0.523, 5.85, 1.708], [0.77, 7.25, 5.152], [2.956, 9.005, 6.808], [1.001, 1.418, 7.938], [8.442, 0.149, 3.53], [4.123, 8.441, 4.332], [6.657, 9.792, 4.531], [7.582, 4.462, 2.151], [2.42, 2.909, 10.923], [6.877, 5.481, 4.639], [8.68, 10.059, 6.479], [9.625, 1.283, 0.432], [10.658, 3.648, 0.772], [7.311, 10.364, 0.456], [3.876, 1.307, 1.674], [8.387, 4.17, 10.719], [1.155, 8.63, 0.309], [4.356, 0.649, 10.056], [4.868, 3.283, 9.559], [8.409, 7.565, 4.961], [5.048, 3.138, 6.974], [4.102, 0.38, 4.108]], "Y": [[2.463, 7.548, 10.226], [6.403, 4.832, 6.726], [2.532, 5.047, 1.076], [10.31, 0.316, 2.345], [10.297, 0.009, 7.445], [6.447, 10.501, 6.662], [0.107, 2.131, 10.347], [6.024, 7.634, 4.942], [8.386, 2.136, 4.872], [8.895, 3.515, 8.576], [5.542, 9.821, 10.479], [8.207, 0.516, 10.222]], "Zr": [[0.852, 8.086, 7.066], [4.333, 2.398, 11.306], [4.932, 1.785, 5.392], [5.535, 1.643, 8.453], [2.599, 1.849, 3.226], [8.408, 8.611, 0.508], [8.478, 3.005, 1.034], [11.084, 4.167, 2.752], [8.006, 6.409, 2.861], [0.748, 2.449, 6.192], [11.104, 9.591, 10.451], [8.769, 9.571, 4.448], [4.213, 7.594, 7.672], [4.078, 7.883, 2.364]]}}, "structure_relaxed_by_dft": {"cubic_cell_side_angstrom": 11.329, "positions_angstrom": {"La": [[2.456, 5.516, 5.126], [2.483, 10.88, 8.324], [0.079, 8.023, 2.53], [5.413, 4.368, 3.063], [2.499, 10.661, 0.9], [2.347, 10.046, 4.737], [2.791, 4.353, 8.795], [6.138, 0.067, 2.506], [6.37, 5.653, 10.612], [8.355, 8.125, 8.332], [10.565, 5.605, 10.799], [9.822, 5.763, 5.711]], "O": [[1.614, 5.592, 10.437], [10.15, 9.827, 0.948], [10.367, 7.232, 7.459], [9.878, 5.792, 3.366], [9.803, 1.507, 9.033], [8.236, 6.577, 0.82], [8.423, 3.895, 6.372], [7.275, 2.178, 9.045], [4.639, 9.676, 1.275], [2.236, 6.647, 7.671], [5.997, 7.104, 2.675], [6.779, 1.259, 6.295], [0.118, 4.113, 4.874], [3.681, 6.965, 0.571], [0.618, 10.095, 6.659], [6.93, 8.073, 10.324], [1.225, 0.55, 2.371], [1.687, 3.52, 2.576], [9.469, 10.175, 9.267], [2.226, 9.008, 2.634], [1.728, 1.262, 5.007], [8.633, 8.419, 2.568], [0.967, 11.28, 10.444], [7.557, 5.684, 8.424], [3.767, 3.2, 4.371], [9.791, 7.873, 10.437], [4.64, 6.186, 6.156], [6.086, 8.31, 7.137], [1.028, 8.854, 8.995], [2.062, 3.875, 6.724], [4.44, 6.206, 9.142], [3.422, 5.919, 3.021], [6.758, 1.875, 0.707], [10.965, 3.997, 9.132], [6.28, 2.208, 3.892], [9.618, 2.633, 2.962], [6.565, 10.924, 8.837], [4.706, 4.23, 0.828], [4.398, 0.414, 7.01], [3.878, 9.011, 9.306], [10.685, 9.895, 3.835], [10.176, 1.628, 6.015], [0.534, 5.845, 1.706], [0.797, 7.294, 5.115], [2.95, 9.002, 6.787], [1.02, 1.429, 7.952], [8.43, 0.161, 3.529], [4.118, 8.45, 4.326], [6.642, 9.793, 4.517], [7.564, 4.462, 2.134], [2.447, 2.92, 10.921], [6.892, 5.472, 4.64], [8.651, 10.056, 6.48], [9.619, 1.283, 0.441], [10.635, 3.656, 0.774], [7.3, 10.356, 0.471], [3.889, 1.307, 1.676], [8.387, 4.144, 10.688], [1.146, 8.594, 0.302], [4.357, 0.633, 10.058], [4.893, 3.284, 9.55], [8.387, 7.57, 4.978], [5.038, 3.135, 6.973], [4.071, 0.379, 4.113]], "Y": [[2.468, 7.531, 10.211], [6.38, 4.842, 6.752], [2.539, 5.03, 1.061], [10.303, 0.325, 2.352], [10.277, 0.001, 7.445], [6.403, 10.479, 6.649], [0.127, 2.128, 10.34], [6.012, 7.627, 4.93], [8.36, 2.136, 4.866], [8.905, 3.495, 8.546], [5.541, 9.803, 10.471], [8.195, 0.524, 10.223]], "Zr": [[0.844, 8.074, 7.048], [4.378, 2.395, 11.301], [4.911, 1.782, 5.388], [5.533, 1.63, 8.44], [2.598, 1.839, 3.221], [8.409, 8.607, 0.52], [8.472, 3.005, 1.033], [11.074, 4.175, 2.759], [7.996, 6.395, 2.857], [0.738, 2.456, 6.205], [11.099, 9.569, 10.447], [8.75, 9.575, 4.449], [4.197, 7.584, 7.647], [4.062, 7.875, 2.362]]}}, "run_times": ["melt and quench on the learned potential PET-MAD-S 1.6 (with VASP's single points, to correct its pressure), 6 runs (102 atoms): 6,459 to 11,105 s each on 4 vCPUs (AMD EPYC).", "r²SCAN+rVV10 relaxation in VASP, 6 runs (102 atoms): 510 to 1,519 s each on 16 vCPUs (AMD EPYC, Intel Xeon).", "r²SCAN response to a field in VASP, 4 runs (102 atoms): 1,687 to 3,052 s each on 16 vCPUs (AMD EPYC, Intel Xeon).", "r²SCAN+rVV10 force constants in VASP, 4 runs (102 atoms): 654 to 1,166 s each on 16 vCPUs (AMD EPYC, Intel Xeon).", "r²SCAN+rVV10 elastic constants in VASP, 6 runs (102 atoms): 1,091 to 1,703 s each on 16 vCPUs (AMD EPYC, Intel Xeon).", "HSE06 levels in VASP, 4 runs (102 atoms): 421 to 681 s each on 16 vCPUs (AMD EPYC, Intel Xeon).", "r²SCAN optical spectrum in VASP, 4 runs (102 atoms): 972 to 1,238 s each on 16 vCPUs (AMD EPYC)."]}